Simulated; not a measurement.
{"formula": "Ba3Mg2Bi4", "space_group": "C2/m", "property": "band gap", "method": {"name": "HSE06, without phonons or spin–orbit coupling", "program": "dft", "known_error": "We have no test on such magnets, and in our tests on 44 magnetic insulators of 3d metals HSE06 missed the measured gap by 0.7 eV on average."}, "notes": ["Whether the gap is direct is judged in the zone of the magnetic cell, which is twice as large as the crystal's primitive cell and folds its bands.", "Spin–orbit coupling, which is left out, may narrow or close this gap.", "In our tests on 266 insulators with bismuth, it took 0.45 eV off the gap in the median, and up to 1.7.", "HSE06 with spin–orbit coupling isn't set up here for magnets.", "The remaining notes are on the crystal's structure and ground state.", "r²SCAN+rVV10 can choose the wrong magnetic order, or give one to a crystal that really has none."], "caution": "The crystal's structure or ground state is in some doubt; see the notes after the results.", "values": {"band_gap_eV": 0.21, "gap_type": "direct", "least_direct_gap_eV": 0.21, "band_gap_with_spin_orbit_eV": null, "sizes_of_the_largest_moments_within_atomic_spheres_μB": {"Bi": 0.21}}, "structure": {"cell": {"a": 14.536, "b": 4.835, "c": 10.344, "beta": 117.05}, "sites": [["Ba", "2a", 0, 0, 0], ["Ba", "4i", 0.38, 0, 0.3052], ["Mg", "4i", 0.3062, 0, 0.6411], ["Bi", "4i", 0.0929, 0, 0.3943], ["Bi", "4i", 0.3027, 0, 0.9279]], "relaxed_in": "r²SCAN+rVV10", "starting_structure": "a calculated one from the Alexandria database"}, "ground_state": {"method": "r²SCAN+rVV10", "program": "dft", "energy_above_hull_meV_per_atom": 68, "band_gap_eV": 0.21, "band_gap_with_spin_orbit_eV": 0.0, "magnetic_order": "antiferromagnetic"}, "notes_on_the_results": {"notes": ["The remaining notes are on the crystal's structure and ground state.", "Another structure of this formula, one from OQMD in space group C2/m too but with its atoms arranged differently, lies 63 meV per atom below the crystal.", "Spin–orbit coupling takes the ground state's largest spin moment from 0.22 to 0.13 μB."]}, "run_times": {"this_property": ["HSE06 single point with band energies, 3 runs (18 atoms, 12 k-points, spin-polarised): from 78 s (bands at 8 k-points) to 1.9 min (bands at 5 k-points) on 32 vCPUs (Intel Xeon), summing to 4.7 min."]}}